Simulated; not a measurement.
{"formula": "InN", "space_group": "P6_3mc", "property": "the optical frequencies, with the atoms that move in each", "method": {"name": "lattice dynamics at Γ, starting from the crystal as relaxed in PBEsol", "program": "our DFT code", "run_in": "PBEsol", "as_run": ["Our DFT code calculated the vibrations at Γ by perturbation theory in PBEsol, for the relaxed crystal."], "in_general": "The harmonic frequencies at the zone centre of the primitive cell are calculated in the ground state's own method and magnetic order, for a metal or an insulator. They leave out the longitudinal shift, anharmonicity and the rest of the zone, so they can't show that a crystal is stable. Against 15 or more crystals' measurements, r²SCAN's and HSE06's highest frequency was typically 2 or 3% off, more if soft. Our DFT code gives the force constants, or VASP the forces on displaced atoms, from which our own scripts take them. The scripts impose the crystal's symmetry and the acoustic sum rule, and find the modes."}, "notes": ["Our DFT code calculated the vibrations at Γ by perturbation theory in PBEsol, for the relaxed crystal."], "structure": {"cell": {"a": 3.537, "c": 5.713}, "sites": [["In", "2b", "1/3", "2/3", 0], ["N", "2b", "1/3", "2/3", 0.3789]], "relaxed_in": "PBEsol", "starting_structure": "a measured one from the Crystallography Open Database"}, "values": {"lowest_optical_vibration_at_Γ_in_cm⁻¹": 84, "highest_vibration_at_Γ_without_the_longitudinal_shift_in_cm⁻¹": 562}, "notes_on_the_results": {"notes": ["Optical vibrations at Γ in cm⁻¹, each with the element that has the largest share of its kinetic energy: 84 (×2, 92% In), 219 (99% In), 438 (89% N), 464 (×2, 89% N), 478 (×2, 92% N), 562 (99% N).", "Each element's frequency in cm⁻¹, if one of its atoms moved in every primitive cell, all in step, with the other atoms held, as a root mean square over sites and directions: In 167 and N 463. That leaves out the forces between an atom and its own copies, the nearest 3.5 Å away, so an atom that moved alone could be far faster. The root mean square of all the frequencies at Γ, with the three acoustic ones as zero, is 348 cm⁻¹."]}, "run_times": {"this_calculation": ["Our DFT code, PBEsol DFPT Γ-point phonons with their ground state (4 atoms, 4,332 k-points): 40 s on 16 vCPUs (Intel Xeon)."]}}